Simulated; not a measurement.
{"formula": "Pb2Ac2O7", "space_group": "Fd-3m", "property": "Bader charges", "method": {"name": "r²SCAN, with Bader's analysis of the density", "program": "our DFT code", "known_error": "In our tests on over 100 crystals, our DFT code's and VASP's mean charges of an element differed by 0.01 e in the median, and by about 0.3 e at most, in perchlorates, where our DFT code's match a calculation with all the electrons."}, "notes": ["Sites are numbered by element in the order of the structure's list, and are given only where an element's atoms differ by 0.05 e or more.", "A Bader charge is not an oxidation state: in a salt it's usually smaller, and in an alloy it also counts how the atoms share the space.", "Our own script averages the atoms' charges, and gives any maximum of the density on a bond between two like atoms of a non-metal or metalloid to those atoms.", "The values leave out spin–orbit coupling.", "The remaining notes are on the crystal's structure and ground state.", "The gap in r²SCAN is typically 20 to 30% too narrow, by our tests."], "values": {"mean_charges_e": {"Pb": 2.12, "Ac": 2.3, "O": -1.26}, "charges_of_unlike_sites_e": {"O1": -1.46, "O2": -1.23}, "mean_basin_volumes_Å3": {"Pb": 14.6, "Ac": 21.5, "O": 14.9}}, "structure": {"origin_choice": 2, "cell": {"a": 11.219}, "sites": [["Pb", "16c", 0, 0, 0], ["Ac", "16d", 0.5, 0.5, 0.5], ["O", "8b", 0.375, 0.375, 0.375], ["O", "48f", 0.3346, 0.125, 0.125]], "relaxed_in": "r²SCAN", "starting_structure": "a calculated one from the Alexandria database"}, "ground_state": {"method": "r²SCAN", "program": "our DFT code", "energy_above_hull_meV_per_atom": 0, "magnetic_order": "none"}, "run_times": {"this_property": ["Our DFT code, r²SCAN single point with Bader charges (22 atoms, 5×5×5 k-mesh): 31 s on 4 vCPUs (Intel Xeon)."]}}